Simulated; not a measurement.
{"formula": "Sc3CoCu", "space_group": "Fmmm", "property": "magnetocrystalline anisotropy and orbital moments", "method": {"name": "r²SCAN with spin–orbit coupling, in the projected form, by second variation, summed by tetrahedra", "program": "dft", "known_error": "On 20 ferromagnetic metals in our tests, given their measured structures and orders, it had the measured easy direction for 16 and the anisotropy constant within a factor of two for 10, but another order can reverse its sign. r²SCAN has no unique form for spins that can tilt. On 60 random magnets with small cells, in the DFT code but with smearing, older PAW data and coarser k-meshes, the spin–orbit part in its multicollinear form, which we trust less, differed from the projected form's by a median of 21%, and had the other sign for 6. In the projected form, second variation came within 10% of self-consistent runs for 56 of the 58 of those that had both."}, "notes": ["The anisotropy is for 0 K, and includes the dipolar energy. We haven't tested the orbital moments against measurements.", "The remaining notes are on the crystal's structure and ground state.", "r²SCAN puts the magnetic metals Cr, Fe and Co too low in energy beside many of their compounds, so one that has been made can seem unstable, most of all where that element is among its competing phases."], "caution": "The crystal's structure or ground state is in some doubt; see the notes after the results.", "values": {"anisotropy_constant_MJ_per_m3": 0.0004, "anisotropy_energy_meV_per_magnetic_atom": 0.0002, "hard_axis": "a", "direction_is_clear_of_the_k_point_error": false, "orbital_moments_μB": {"spins along c": {"Co": 0.019}, "spins along b": {"Co": 0.017}}}, "structure": {"cell": {"a": 5.707, "b": 8.612, "c": 14.579}, "sites": [["Sc", "8i", 0, 0, 0.1952], ["Sc", "16m", 0, 0.1865, 0.3965], ["Co", "8f", 0.25, 0.25, 0.25], ["Cu", "8g", 0.2024, 0, 0]], "relaxed_in": "r²SCAN", "starting_structure": "a calculated one from the Alexandria database"}, "ground_state": {"method": "r²SCAN", "program": "dft", "energy_above_hull_meV_per_atom": 74, "magnetic_order": "antiferromagnetic", "kind_of_order_is_decided_in_this_method": false}, "notes_on_the_results": {"notes": ["In the calculated order, spins are opposed in all of the Co–Co pairs at 2.85 Å. The real crystal's pattern can be another.", "Spin–orbit coupling is added to the collinear state by second variation. In r²SCAN the spin moments within atomic spheres are Co ±0.42 μB.", "The easiest direction comes out as c. Spins along b cost 0.0002 meV per magnetic atom more, and along a, the hardest, 0.0071. The barrier between the first two is K = 0.000 MJ/m³, to within about 0.042 from the k-points and how they are summed. K is too near its error, so which direction is easier isn't settled.", "In meV per magnetic atom, the energy along b less that along c is made of +0.0010 from spin–orbit coupling in second variation with smearing, −0.0007 from removing the smearing and −0.0001 from the dipolar fields between the atoms (without a sample's shape). Half the change in each element's spin–orbit energy is Sc −0.0004, Co +0.0021, Cu −0.0006. That splits what two elements cause together equally between them, and would add up to the first part if second order were exact. The shares leave out what removing the smearing adds, so they are at best a rough guide to which element causes the anisotropy.", "Orbital moments are means over a site's atoms, projected on orthogonalised (Löwdin) atomic orbitals, in second variation, and positive where parallel to the atom's spin.", "The dipolar part is summed over the spin density of the run without spin–orbit coupling. It leaves out each atom's field on itself, taking an atom to be all the points that lie nearest to it. With touching spheres as the atoms, it would be +0.0000 meV per magnetic atom, in place of −0.0001.", "In its projected form, r²SCAN sees the spin density only along the direction that is being tested, so a tilt of the spins away from that direction has no exchange field.", "The moments in this calculation differ from the ground state's by up to 0.18 μB, so it may be in another electronic state, with another anisotropy.", "The finest k-mesh has 1,960 points. The directions' energies are summed on it by tetrahedra, which have no smearing but converge more slowly with the k-mesh. The density, the spin and orbital moments and the elements' shares have a Gaussian smearing of 0.1 eV. The PAW data and the cutoff, of 561 eV, are the defaults of the DFT code.", "The remaining notes are on the crystal's structure and ground state.", "The magnetic order is undecided, since the lowest states are too close to rank with confidence. DFT often gives a metal weak moments that the real one lacks, so this one's may not be real."]}, "run_times": {"this_property": ["r²SCAN single point (10 atoms, 245 k-points, spin-polarised): 97 s on 4 vCPUs (Intel Xeon).", "NumPy and SciPy, dipolar sum over the spin density: 5 s on 4 vCPUs (Intel Xeon).", "r²SCAN single point with force-theorem magnetic anisotropy, continued from the converged state (10 atoms, 245 k-points, 1,960-point k-mesh for the non-self-consistent bands, spin-polarised): 7.8 min on 4 vCPUs (Intel Xeon).", "Together these used 38 vCPU-minutes."]}}